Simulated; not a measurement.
{"formula": "TlMnFe2Br8", "space_group": "Cm", "property": "magnetic ground state among collinear orders", "method": {"name": "r²SCAN+U+rVV10 (U = 1.7 eV on Mn and 2.5 eV on Fe)", "program": "dft", "known_error": "On oxides and halides with a U in our tests, it told rightly whether a magnet has a net moment or is an antiferromagnet in 158 of 184, missed measured ordered moments by 0.3 μB on average, and gave an order to 10 of 11 that really have none. Its competing phases and elements may have used any of our builds. Put on one zero, their energies agreed within 0.13 meV per atom in nine of ten, but about one magnetic run in fifty ended in another state."}, "notes": ["The moments are spins alone, and a site's is that within a sphere whose radius is about 0.4 of its atom's shortest bond.", "A label such as Fe2 counts that element's sites, in the structure's order.", "The values with spin–orbit coupling rest on a further run, with no atom moved and the spins started along c. All the others leave it out.", "In our tests on five chlorides and bromides, the gap in r²SCAN with a U was up to 1.5 eV too narrow.", "With a U, an order of the d orbitals can distort a crystal far more than it really does."], "caution": "Some of these results are doubtful; see the notes after them.", "values": {"magnetic_order": "ferrimagnetic", "kind_of_order_is_decided_in_this_method": false, "net_moment_μB_per_formula_unit": 4.0, "magnetisation_T": 0.13, "site_moments_μB": {"Mn": -4.46, "Fe2": 3.52, "Fe1": 3.85, "Br1": 0.12, "Br3": 0.04, "Br2": 0.16, "Br5": 0.11}, "with_spin_orbit": {"sizes_of_spin_moments_μB": {"Mn": 4.46, "Fe": {"from": 3.51, "to": 3.85}, "Br": {"from": 0.01, "to": 0.15}}, "net_spin_moment_μB_per_formula_unit": 3.99}, "without_it_on_the_same_k_points": {"sizes_of_spin_moments_μB": {"Mn": 4.46, "Fe": {"from": 3.52, "to": 3.85}, "Br": {"from": 0.01, "to": 0.16}}, "net_spin_moment_μB_per_formula_unit": 4.0}, "list_of_orders": [{"order": "the ground state's order (spins opposed in all of the Fe2–Mn pairs at 4.08 Å, all of the Fe1–Mn pairs at 4.54 Å and none of the Fe1–Fe2 pairs at 5.58 Å)", "energy_meV_per_magnetic_atom": -48}, {"order": "spins opposed in all of the Fe2–Mn pairs at 4.08 Å, all of the Fe1–Mn pairs at 4.54 Å and all of the Fe1–Fe2 pairs at 5.58 Å", "energy_meV_per_magnetic_atom": -48}, {"order": "spins opposed in all of the Fe2–Mn pairs at 4.08 Å, 2/3 of the Fe1–Mn pairs at 4.54 Å and none of the Fe1–Fe2 pairs at 5.58 Å", "energy_meV_per_magnetic_atom": -36}, {"order": "parallel spins", "energy_meV_per_magnetic_atom": 0}]}, "structure": {"cell": {"a": 10.642, "b": 7.517, "c": 9.395, "beta": 97.65}, "sites": [["Tl", "2a", 0, 0, 0], ["Mn", "2a", 0.0115, 0, 0.4745], ["Fe", "2a", 0.4108, 0, 0.7018], ["Fe", "2a", 0.6472, 0, 0.2669], ["Br", "2a", 0.2651, 0, 0.4884], ["Br", "2a", 0.327, 0, 0.9172], ["Br", "2a", 0.7047, 0, 0.029], ["Br", "2a", 0.7731, 0, 0.503], ["Br", "4b", 0.0452, 0.2471, 0.6963], ["Br", "4b", 0.49, 0.251, 0.2763]], "relaxed_in": "r²SCAN+U+rVV10 (U = 1.7 eV on Mn and 2.5 eV on Fe)", "starting_structure": "a calculated one from the Alexandria database"}, "ground_state": {"method": "r²SCAN+U+rVV10", "program": "dft", "energy_above_hull_meV_per_atom": 71}, "notes_on_the_results": {"notes": ["By their coarse meshes of k-points, the list's energies can be several meV off.", "The crystal's relaxation began in space group C2/m with 12 atoms in the primitive cell, and didn't keep that symmetry.", "The magnetic order is undecided, since the lowest states are too close to rank with confidence. One of them has opposed spins and no net moment, and the values are for another. Spins are opposed in all of the Fe2–Mn pairs at 4.10 Å and in all of the Fe1–Mn pairs at 4.49 Å.", "This is the lowest state found from 24 collinear starts. The list's distances and energies, per Mn or Fe atom, are from rougher runs with fewer k-points, on the structure relaxed from parallel spins. With the two compared states relaxed and with the full k-points, this state lies 52 meV per Mn or Fe atom below parallel spins. The list leaves out further states, from −36 up.", "The electrons with a U may settle in several states, and this is the lowest that a search found in this cell. The orbitals with a U have less symmetry than the starting structure, and the atoms were free to follow."]}}